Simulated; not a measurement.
{"formula": "MgMn2O8", "space_group": "P-3m1", "property": "refractive index and optical absorption", "method": {"name": "r²SCAN+rVV10 by independent particles, moved to HSE06's gap, without excitons, local fields, phonons or spin–orbit coupling", "program": "dft", "known_error": "In our tests on 54 crystals with direct gaps over 1.2 eV, it missed the refractive index measured below the gap by 3% on average, while Abbe numbers were about a quarter too high, and absorption near the edge was often only half the measured."}, "notes": ["Local fields would lower the index and the absorption most for light polarised perpendicular to its layers. In our tests on four layered semiconductors, that index less the one within the layers was 0.2 to 0.6 too high, so a large birefringence may be half the real one, and a small one many times too small or of the wrong sign.", "The onsets share the error of HSE06's gap. In our tests on eight compounds of Cr, Fe, Co or Ni without moments, HSE06's gap was always wider than the measured one, by 0.5 to 2.3 eV, about as much as it lay above plain r²SCAN's.", "The remaining notes are on the crystal's structure and ground state.", "The gap in r²SCAN+rVV10 is typically 20 to 30% too narrow, by our tests."], "caution": "The crystal's structure or ground state is in some doubt; see the notes after the results.", "structure": {"cell": {"a": 5.574, "c": 5.322}, "sites": [["Mg", "1a", 0, 0, 0], ["Mn", "2d", "1/3", "2/3", 0.3129], ["O", "2d", "1/3", "2/3", 0.6073], ["O", "6i", 0.1763, 0.8237, 0.2164]], "relaxed_in": "r²SCAN+rVV10", "starting_structure": "a guess, made by putting other elements into another crystal's structure, and relaxing or resizing it with learned potentials"}, "values": {"refractive_index_at_long_wavelengths": 2.32, "electronic_permittivity": 5.37, "refractive_index_at_589_nm": 2.57, "refractive_index_at_589_nm_by_polarisation": {"across c": 2.55, "along c": 2.59}, "birefringence_at_long_wavelengths": 0.031, "birefringence_at_589_nm": 0.039, "abbe_number": 5.2, "onset_of_direct_absorption_at_1_per_μm_eV": 2.86, "onset_above_band_gap_eV": 0.12, "onset_of_direct_absorption_at_10_per_μm_eV": 2.9, "direct_absorption_at_589_nm_per_μm": 0, "efficiency_of_an_ideal_solar_cell_0.5_μm_thick_by_direct_absorption_percent": 6.1}, "ground_state": {"method": "r²SCAN+rVV10", "program": "dft", "energy_above_hull_meV_per_atom": 225, "magnetic_order": "none"}, "notes_on_the_results": {"notes": ["Every transition is moved up by 0.96 eV, which makes the least direct gap 2.84 eV, as in HSE06. The band gap in HSE06 is 2.74 eV, and without phonons nothing is absorbed between the two.", "The transition across r²SCAN+rVV10's least direct gap, at A, is forbidden or nearly so: its Kane energy 2|p|²/m is under 0.01 eV. The first transition at that point whose mean Kane energy is 1 eV or more lies 0.29 eV higher. But absorption is strong just above that gap, so the transition across the least direct gap doesn't describe the edge.", "Up to 10 eV, the mean ε₂, smoothed, has peaks of 8.7 at 3.6 eV, 6.6 at 5.6 eV, 5.9 at 7.7 eV and 3.2 at 9.6 eV.", "Sunlight (AM1.5G) offers 3.6 mA/cm² above the band gap of 2.74 eV, of which a film 500 nm thick on a mirror, with no reflection at its front, absorbs 2.7 by direct transitions. With only the radiative loss of a perfect absorber with that gap, a film's efficiency would be 6.1%.", "The remaining notes are on the crystal's structure and ground state.", "The crystal's relaxation moved far from the starting structure."]}, "run_times": {"this_property": ["HSE06 single point with band energies (11 atoms, 80 k-points, bands at 5 k-points): 20 s on 16 vCPUs (AMD EPYC).", "r²SCAN+rVV10 single point with independent-particle optics, 2 runs (11 atoms, 150 k-points): 15 s (1 k-point for the optics, 26 empty bands) and 3.9 min (42 empty bands) on 4 vCPUs (AMD EPYC).", "Together these used 22 vCPU-minutes."]}}